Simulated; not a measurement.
{"property": "capture of carriers at a defect's level", "host": "rhombohedral LaAlO₃", "formula": "LaAlO3", "space_group": "R-3c", "defect": "a vacancy of La", "symbol": "v_La", "level": "(+2/+1)", "series": ["Capture at the levels of v_La in rhombohedral LaAlO₃", "Capture at the (+2/+1) level of v_La in rhombohedral LaAlO₃, alone and with a neighbouring defect", "Capture at the (+2/+1) level of defects on a site of La in rhombohedral LaAlO₃", "Capture at the (+2/+1) level of a vacancy on a cation's site, in several hosts"], "method": "Every value is calculated by DFT, and not measured, in our plane-wave PAW DFT code. Each is under its method's name: the screened hybrid HSE06; DD-r²SCAN, which is r²SCAN with a share of 1/ε∞ = 0.226 of unscreened exact exchange; the middle-range hybrid HISS; or plain r²SCAN, whose gap is too narrow. The cell has 160 sites, on r²SCAN's lattice, with one mean-value k-point and smooth cutoffs centred on 510 eV (HSE06 and HISS) and 540 eV (DD-r²SCAN and r²SCAN). Each charge's start came from a search of many sites, shapes and spins in r²SCAN and HSE06, on an earlier build. HSE06 relaxed those starts. To find two states that a downhill path joins, one charge's structure is then given the other charge and relaxed. Each method relaxed both states at those spins, and followed each along the line through the minima, with closed shells kept unpolarised. Lower electronic states were searched for at both minima's structures, and not at the other points. The points take a looser SCF tolerance than the default, which moved a test's energy by under 0.2 meV. Where the carrier leaves its orbital on the defect, the difference of the two curves is extended as a straight line. Levels have Kumagai and Oba's correction (Phys. Rev. B 89, 195205), and count from that method's own band edges. The ions beyond the cell are added, as a second vibration that a point charge displaces, to the relaxation energies, Huang–Rhys factors, light, barriers and cross-sections. Cross-sections follow Alkauskas, Yan and Van de Walle (Phys. Rev. B 90, 075202), on each method's anharmonic curves. All take HSE06's electron–phonon coupling with the bands within 26 meV of the edge, uncorrected for the cell's charge, and a point charge's Sommerfeld factor at HSE06's harmonic mean mass. That analysis is by our own code. There is no spin–orbit coupling, dispersion term, vibrational entropy or narrowing of the gap by vibrations.", "lab_check": {"result": "This kind missed most of the marks that were set before it was compared with measurements. Only its levels passed. The figures are HSE06's, mostly for Si, Ge and GaN, and no gate oxide or silicon nitride was checked.", "levels": "Passed in HSE06 and DD-r²SCAN, and missed in the other two. 55 of 57 were found, and missed by 0.13 eV on average (10% of the gap), and by up to 0.67. DD-r²SCAN's missed by 0.13, HISS's by 0.18 and r²SCAN's by 0.28. Differences within a host missed by 0.14 eV, which is 90% of their mean size, though those over 0.2 eV had the right sign in 93% of pairs. The only three in oxides (Ga₂O₃ and ZnO) were all about 0.4 eV too shallow (34 to 71% of their depth). HSE06's gaps of GaN and AlN are 8% too narrow, and the other hybrids' 5 to 16% too wide. Oxides' gaps may be further off.", "relaxation_energies": "Missed. 20 were too large by 0.17 eV on average (53% of the measured mean), as an offset and not a factor, and the other hybrids' were larger still. In GaN about 0.07 eV of that comes from how the measured ones are defined. Changes within a host were good to 28%, and those over 0.1 eV had the right sign in 96% of pairs. Ten phonon energies were 37% too low, largely as they leave out the ions beyond the cell.", "light": "Missed. All 16 energies were too low, by 0.45 eV on average (17%; DD-r²SCAN's missed by 12% and HISS's by 11%) and by up to 1.3 in ZnO, though changes over 0.2 eV within a host all had the right sign. Ten widths in GaN were within 11% on average, but their order was unreliable.", "cross_sections": "Missed badly. 30 of 44 got a value. The 16 that release under three times their relaxation energy were off by a median factor of 10, and by up to 10⁵. The other 14 were off by a median factor of about 6,000, and by up to 10¹⁰ or more, nearly all too low, as were all 7 at attractive centres.", "barriers": "Missed. The cross-sections' own had a value for only 11, which missed by 0.02 eV on average, or as much as their size. Of the 16 classical barriers on the curves, 8 were under 0.1 eV, and the rest were 0.12 to 2.3 eV. So a high barrier or a small cross-section here doesn't show that the real capture is slow."}, "known_error": "A random sample, of 69 levels of 25 defects, was repeated in HSE06 in a cell about twice as large, at one k-point. In gaps over 2 eV the levels moved by 0.3% of the gap on average, the relaxation energies by 1.5% of their mean and the barriers by 5% of theirs. In narrower gaps those were 1.3%, 7% and 27%, the last mostly in a few cases. Cross-sections typically moved under twofold, but at worst by over 10⁵ (in Ge). By the later, fuller set of those repeats, about one in nine distances between the minima, and one in seven Huang–Rhys factors, moved by 10% or more. Searching 26 crossings in all coordinates changed their barriers by about 20% of their mean, and lowered 5 by over 0.1 eV. In a small cell, VASP's HSE06 repeated 172 sums of the two relaxation energies to 0.3% of their mean in the wider gaps, and to 0.5% in the narrower. In one more it ended in another electronic state, and was 55% higher. A barrier that rests on an extended curve is rough. Searching 61 defects again, with three times the random moves, found a lower state at 7 of their 183 stable charges (4%).", "definitions": "Q is the mass-weighted distance along the straight line from the higher charge's minimum (x = 0) to the lower's (x = 1). A charge's relaxation energy is its energy at the other's structure above its own minimum. Its phonon energy is from the cell's curvature along Q about that minimum, and its Huang–Rhys factor counts the phonons in its relaxation. A barrier on the curves is the least classical energy at which the two states meet, with the carrier at its band's edge. Tunnelling or a crossing off the line can make a real activation energy far lower, and a repulsive centre's field adds to it. Marcus's is (released − λ)²/4λ, for the mean relaxation energy λ, where the two are within twofold. A capture is inverted if it releases more than the final charge's relaxation energy. Light's energies are vertical ones, between the level and that band's edge. They're given where they lie in the gap and both charges keep the carrier on the defect, and don't show that it glows. A width is at half height, for a Gaussian. It takes one vibration along the line for all those in the cell, and so is narrower than they would give wherever soft and stiff ones both take part. A cross-section is for direct capture by many phonons alone, into one final structure, and is the coefficient over √(3kT/m), with the density-of-states mass. It leaves out capture through excited or hydrogen-like states, other vibrations, Auger capture and light, so a real one can be far larger. The carrier is taken to be in its band, though many oxides trap holes by themselves. A host's atom between the sites, with an empty site beside it, has sometimes just swung aside by about 1 Å, with its bonds whole. A small v is a vacancy.", "notes_with_values_in_HSE06_unless_they_name_another_method": ["Some of these results are doubtful; see the notes after them."], "band_gap_eV": {"HSE06": 5.47, "DD-r²SCAN": 6.24, "HISS": 6.16, "r²SCAN": 4.39}, "level_above_valence_band_eV": {"HSE06": 0.21, "DD-r²SCAN": 0.69, "HISS": 0.66}, "distance_between_the_minima_u½Å": {"HSE06": 3.33, "DD-r²SCAN": 3.23, "HISS": 3.41}, "longest_move_of_an_atom_Å": {"HSE06": 0.23, "DD-r²SCAN": 0.23, "HISS": 0.25}, "part_of_each_relaxation_energy_from_ions_beyond_the_cell_eV": 0.33, "states": [{"charge": 2, "net_spin_μB": 5, "structure_in_HSE06": "A 12-fold site of La is empty.", "relaxation_is_a_rough_one_from_an_extended_curve_in": "HSE06, DD-r²SCAN and HISS", "relaxation_energy_eV": {"HSE06": 0.93, "DD-r²SCAN": 1.06, "HISS": 1.31}, "phonon_energy_meV": {"HSE06": 23, "DD-r²SCAN": 26, "HISS": 27}, "Huang_Rhys_factor": {"HSE06": 31.0, "DD-r²SCAN": 32.0, "HISS": 40.0}}, {"charge": 1, "net_spin_μB": 4, "structure_in_HSE06": "A 12-fold site of La is empty.", "relaxation_energy_eV": {"HSE06": 0.98, "DD-r²SCAN": 1.17, "HISS": 1.37}, "phonon_energy_meV": {"HSE06": 26, "DD-r²SCAN": 30, "HISS": 30}, "Huang_Rhys_factor": {"HSE06": 29.0, "DD-r²SCAN": 33.0, "HISS": 39.0}}], "electron_capture": {"reaction": "v_La(+2) + e⁻ → v_La(+1)", "centre": "attractive", "energy_released_eV": {"HSE06": 5.26, "DD-r²SCAN": 5.56, "HISS": 5.5}, "barrier_rests_on_an_extended_curve_in": "HSE06, DD-r²SCAN and HISS", "barrier_on_the_curves_eV": {"HSE06": "over 2.5", "DD-r²SCAN": "over 2.5", "HISS": "over 2.5"}, "Marcus's_barrier_eV": {"HSE06": "over 2.5", "DD-r²SCAN": "over 2.5", "HISS": "over 2.5"}, "emitted_light_eV": {"HSE06": 4.28, "DD-r²SCAN": 4.38, "HISS": 4.13}, "its_width_at_0_K_eV": {"HSE06": 0.42}, "doubts_on_the_cross_section": "In HSE06 the capture releases over three times its relaxation energy, where one vibration gives far too little, and other routes usually take over. The coupling along the line is very weak, as it is where symmetry forbids it, so other vibrations, or a band just past the edge, may carry the capture. An attractive centre often captures much faster through its hydrogen-like states.", "direct_multiphonon_cross_section_at_300_K_cm²": {"HSE06": "under 1e-24", "DD-r²SCAN": "under 1e-24", "HISS": "under 1e-24"}, "in_HSE06": {"coupling_eV_per_u½Å": 0.0029, "coupling_taken_at": "v_La(+2)", "Sommerfeld_factor_at_300_K": 9.0}}, "hole_capture": {"reaction": "v_La(+1) + h⁺ → v_La(+2)", "centre": "repulsive", "energy_released_eV": {"HSE06": 0.21, "DD-r²SCAN": 0.69, "HISS": 0.66}, "barrier_rests_on_an_extended_curve_in": "HSE06 and DD-r²SCAN", "barrier_on_the_curves_eV": {"DD-r²SCAN": 0.04, "HISS": 0.09}, "Marcus's_barrier_eV": {"HSE06": 0.15, "DD-r²SCAN": 0.04, "HISS": 0.09}, "absorbed_light_that_frees_the_carrier_eV": {"HSE06": 1.18, "DD-r²SCAN": 1.86, "HISS": 2.03}, "direct_multiphonon_cross_section_at_300_K_cm²": {"HSE06": 3.8e-19, "DD-r²SCAN": 3.3e-17, "HISS": 4.4e-18}, "its_range_among_the_hybrids_in_decades": 1.9, "in_HSE06": {"coupling_eV_per_u½Å": 0.011, "coupling_taken_at": "v_La(+2)", "Sommerfeld_factor_at_300_K": 0.03, "coefficient_at_300_K_cm³_per_s": 2.7e-12, "cross_section_cm²": {"150 K": 6.7e-21, "450 K": 2.3e-18}, "its_activation_energy_near_300_K_eV": 0.13}}, "agreement_between_methods": {"the_level_lies": {"in the gap's lower half": "HSE06, DD-r²SCAN and HISS"}, "the_lower_barrier_on_the_curves_is": {"the hole's": "HSE06, DD-r²SCAN and HISS"}, "the_electron's_capture_is": {"inverted": "HSE06, DD-r²SCAN and HISS"}, "the_hole's_capture_is": {"not inverted": "HSE06, DD-r²SCAN and HISS"}, "range_of_λ_among_the_hybrids_as_percent_of_its_mean": 34}, "atoms_in_HSE06": {"orbital_that_takes_the_carrier": "By Löwdin's projections at x = 0.5 and one k-point, which can make like atoms differ, it has 48% on O4 (mostly p), 7% on O14 (mostly p), 6% on O8 (mostly p) and 5% on O13 (mostly p), and 8% on the half of the atoms that is furthest from the defect.", "bonds_and_near_distances_that_change_most_Å_from_+2_to_+1": ["O4–La3 2.893 → 2.580", "O4–O12 3.874 → 4.105", "O4–O6 4.688 → 4.916", "O1–O4 4.400 → 4.609", "La3–O17 2.496 → 2.655", "O4–La1 2.643 → 2.492", "O2–O4 3.51 → 3.66", "O14–La4 2.742 → 2.615", "La1–O16 2.791 → 2.916", "O15–La2 2.818 → 2.701"], "shortest_distances_between_a_vacancy's_neighbours_Å": ["O–O 2.63 → 2.63 (2.68 in the perfect crystal)", "O–O 2.67 → 2.68 (2.68 in the perfect crystal)", "O–O 2.63 → 2.73 (2.68 in the perfect crystal)", "O–O 2.68 → 2.69 (2.70 in the perfect crystal)", "O–O 2.68 → 2.71 (2.70 in the perfect crystal)", "O–O 2.67 → 2.76 (2.68 in the perfect crystal)"], "columns": "atom | place at x = 0, in Å from the defect's middle | move to x = 1, in Å | moments at x = 0 and 1, in μB | Bader charges likewise", "nearest_atoms": ["O1 | 1.25 2.16 0.00 | 0.01 -0.01 -0.01 | 0.73 0.73 | -1.01 -1.02", "O2 | 1.25 -2.22 -0.06 | 0.02 0.01 0.04 | 0.71 0.71 | -1.03 -1.04", "O3 | -2.55 -0.03 0.06 | 0.05 0.01 -0.03 | 0.71 0.72 | -1.03 -1.03", "O4 | -1.24 -0.80 -2.09 | -0.08 -0.13 -0.17 | 0.71 0.02 | -1.04 -1.58", "O5 | -0.08 -1.48 2.09 | -0.02 -0.02 0.02 | 0.70 0.69 | -1.04 -1.05", "O6 | -1.29 0.96 2.25 | -0.01 0.01 0.02 | 0.07 0.05 | -1.55 -1.56", "O7 | 1.48 -0.63 -2.25 | 0.00 -0.02 0.00 | 0.07 0.04 | -1.55 -1.57", "O8 | -1.42 -2.46 0.00 | 0.01 -0.04 0.00 | 0.15 0.10 | -1.51 -1.53", "O9 | -0.09 1.68 -2.33 | -0.07 -0.03 0.03 | 0.03 0.02 | -1.57 -1.58", "O10 | 1.50 0.76 2.33 | 0.00 -0.03 -0.03 | 0.03 0.03 | -1.57 -1.57", "O11 | 2.89 -0.03 0.07 | 0.02 0.01 -0.03 | 0.03 0.03 | -1.57 -1.57", "O12 | -1.47 2.49 -0.07 | 0.01 0.02 0.04 | 0.03 0.03 | -1.57 -1.57", "Al1 | 0.01 0.07 3.27 | 0.00 0.00 0.00 | 0.01 0.01 | 2.59 2.59", "Al2 | 0.06 0.04 -3.27 | -0.06 -0.04 0.04 | 0.01 0.00 | 2.59 2.59", "La1 | 0.02 -3.12 -2.23 | -0.03 0.08 0.02 | 0.00 0.00 | 2.21 2.21", "O13 | -3.85 -0.57 -2.15 | -0.09 -0.01 0.04 | 0.08 0.03 | -1.55 -1.57", "O14 | -1.47 0.54 -4.30 | 0.05 0.07 -0.10 | 0.07 0.00 | -1.54 -1.58", "O15 | -2.77 -3.02 -2.27 | -0.10 -0.07 0.07 | 0.02 0.01 | -1.59 -1.59", "La2 | -2.71 -4.69 0.00 | 0.01 0.01 -0.01 | 0.01 0.00 | 2.20 2.19", "La3 | -2.72 -1.58 -4.45 | 0.04 0.05 0.07 | 0.01 0.00 | 2.20 2.19", "O16 | 1.45 -5.52 -2.11 | 0.00 -0.05 -0.04 | 0.00 0.00 | -1.59 -1.59", "La4 | 0.00 0.00 -6.56 | -0.01 0.01 0.03 | 0.00 0.00 | 2.21 2.20", "O17 | -3.92 -2.41 -6.48 | -0.02 -0.04 -0.05 | 0.00 0.00 | -1.58 -1.59"]}, "curves_in_HSE06": {"columns": "x | Q in u½Å | the cell's energy in eV above its own minimum, of v_La(+2) | of v_La(+1). Brackets mark a point that the curve leaves out, as one charge's electrons are changing their state there or before it, and a dash one that wasn't obtained.", "points": ["-1.82 | -6.05 | 2.588 | –", "-1.35 | -4.49 | 1.404 | –", "-0.90 | -3.00 | 0.612 | –", "-0.47 | -1.56 | 0.161 | (0.871)", "0.00 | 0.00 | 0.000 | 0.649", "0.25 | 0.83 | 0.041 | 0.418", "0.50 | 1.66 | 0.152 | 0.205", "0.75 | 2.50 | (0.298) | 0.055", "1.00 | 3.33 | (0.325) | 0.000", "1.41 | 4.68 | (0.487) | 0.164", "1.77 | 5.88 | (0.936) | 0.623", "2.12 | 7.07 | (1.725) | 1.425", "2.48 | 8.24 | (2.916) | 2.631"]}, "host_crystal": {"primitive_cell_Å": ["-2.6844 1.5498 4.3704", "-2.6844 -1.5498 -4.3704", "0.0000 -3.0997 4.3704"], "supercell_matrix": [[-1, 1, -1], [-1, 1, 3], [3, 1, -1]], "nearest_image_Å": 13.1, "means_over_directions_in_r²SCAN": {"optical_permittivity": 4.42, "static_permittivity": 27.1, "mean_longitudinal_optical_phonon_meV": 78}, "masses_of_one_band_and_valley_in_HSE06": {"electron": {"density_of_states": 0.57, "harmonic_mean": 0.56}, "hole": {"density_of_states": 2.6, "harmonic_mean": 1.6}}}, "notes_on_the_results": {"notes_with_values_in_HSE06_unless_they_name_another_method": ["In HSE06, DD-r²SCAN and HISS a second electron changes its orbital between the two states, so a real capture probably passes through an excited state.", "In DD-r²SCAN and HISS the carrier changes its orbital on the defect between the minima. The curves keep to one orbital, so barriers beyond that change are less sure.", "In r²SCAN a carrier spread over the cell on relaxing, so there are no values."]}, "run_times": ["HSE06 relaxation and search for lower electronic states in our DFT code, 3 runs (159 atoms): 35 to 47 s each on one H100.", "HSE06 in our DFT code: both charges' relaxations, the points of both curves, and the searches for lower electronic states (159 atoms): 248 s on one H100.", "HSE06 relaxation of the perfect supercell, and band edges in the primitive cell, in our DFT code (160 atoms): 13 s on one H100.", "HSE06 electron–phonon couplings with the band edges in our DFT code (159 atoms): 121 s on one H100.", "DD-r²SCAN in our DFT code: both charges' relaxations, the points of both curves, and the searches for lower electronic states (159 atoms): 386 s on one H100.", "DD-r²SCAN relaxation of the perfect supercell, and band edges in the primitive cell, in our DFT code (160 atoms): 14 s on one H100.", "HISS in our DFT code: both charges' relaxations, the points of both curves, and the searches for lower electronic states (159 atoms): 376 s on one H100.", "HISS relaxation of the perfect supercell, and band edges in the primitive cell, in our DFT code (160 atoms): 25 s on one H100.", "r²SCAN in our DFT code: both charges' relaxations, the points of both curves, and the searches for lower electronic states (159 atoms): 1,363 s on 32 vCPUs (AMD EPYC 9755).", "r²SCAN relaxation of the perfect supercell, and band edges in the primitive cell, in our DFT code (160 atoms): 40 s on 32 vCPUs (Intel Xeon)."]}